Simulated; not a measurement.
{"series": "Responses to fields and strains: Hf0.5Zr0.5O2 with 2n Y on cation sites and n anion vacancies, in a cell of 32 formula units, as a (001) film at +2% strain", "what_changes": "the number n", "about": "These values are gathered from the members' own records, and the series may have further members that aren't given here. A pair of members is compared in the methods that have both. The methods disagree on it if two put it in opposite orders, each by more than any stated margin, and it's otherwise too close to tell if one is within that margin. Signs are counted likewise. A percentage is null where the mean size is within the margin. Agreement between methods doesn't show that they're right.", "quantities": [{"quantity": "the polar phase's static permittivity normal to the film", "methods_and_checks": ["DFT, for one domain at 0 K, from structures that the learned potential PET-MAD proposed. Each functional has its own relaxations. Against measurements, the static permittivity of stress-free cells in r²SCAN+rVV10 had errors of −31 to +145% (8 values) in HfO2 and its alloys and −11 to +27% (6 values) in ZrO2 and its alloys."], "members": [{"member": "n = 0 (Hf16Zr16O64)", "r²SCAN+rVV10": 25.7, "r²SCAN": 26.9, "PBEsol": 26.7, "LDA": 24.6}, {"member": "n = 1 (Hf15Zr15Y2O63)", "r²SCAN+rVV10": 26.4, "r²SCAN": 27.7, "PBEsol": 27.4, "LDA": 25.3}, {"member": "n = 2 (Hf14Zr14Y4O62)", "r²SCAN+rVV10": 28.2, "PBEsol": 29.4, "LDA": 28.2}], "agreement": {"margin": 0.3, "all methods": {"on_each_member's_sign": {"agree": 3, "disagree": 0}, "on_each_pair's_order": {"agree": 3, "disagree": 0}}, "PBEsol against r²SCAN+rVV10": {"on_each_member's_sign": {"agree": 3, "disagree": 0}, "on_each_pair's_order": {"agree": 3, "disagree": 0}, "mean_difference": 1.07, "mean_absolute_difference_as_percent_of_the_mean_size": 4.0, "mean_absolute_difference_in_changes_between_members_as_percent_of_their_mean_size": 8.0}, "LDA against r²SCAN+rVV10": {"on_each_member's_sign": {"agree": 3, "disagree": 0}, "on_each_pair's_order": {"agree": 3, "disagree": 0}, "mean_difference": -0.733, "mean_absolute_difference_as_percent_of_the_mean_size": 2.7, "mean_absolute_difference_in_changes_between_members_as_percent_of_their_mean_size": 44.0}, "r²SCAN against r²SCAN+rVV10": {"on_each_member's_sign": {"agree": 2, "disagree": 0}, "on_each_pair's_order": {"agree": 1, "disagree": 0}, "mean_difference": 1.25, "mean_absolute_difference_as_percent_of_the_mean_size": 4.8, "mean_absolute_difference_in_changes_between_members_as_percent_of_their_mean_size": 14.3}}}, {"quantity": "the polar phase's e33, in C/m²", "methods_and_checks": ["DFT, for one domain at 0 K, from structures that the learned potential PET-MAD proposed. Each functional has its own relaxations. Signs are for an axis along the polarisation, as counted from the fluorite structure. This quantity wasn't checked against measurements in HfO2 or ZrO2."], "members": [{"member": "n = 0 (Hf16Zr16O64)", "r²SCAN+rVV10": -2.15, "r²SCAN": -2.11, "PBEsol": -2.08, "LDA": -2.17}, {"member": "n = 1 (Hf15Zr15Y2O63)", "r²SCAN+rVV10": -1.99, "r²SCAN": -1.93, "PBEsol": -1.9, "LDA": -2.01}, {"member": "n = 2 (Hf14Zr14Y4O62)", "PBEsol": -1.55, "LDA": -1.44}]}, {"quantity": "the polar phase's d33 with its plane clamped, in pm/V", "methods_and_checks": ["DFT, for one domain at 0 K, from structures that the learned potential PET-MAD proposed. Each functional has its own relaxations. Signs are for an axis along the polarisation, as counted from the fluorite structure. This quantity wasn't checked against measurements in HfO2 or ZrO2."], "members": [{"member": "n = 0 (Hf16Zr16O64)", "r²SCAN+rVV10": -6.04, "r²SCAN": -5.87, "PBEsol": -6.06, "LDA": -6.19}, {"member": "n = 1 (Hf15Zr15Y2O63)", "r²SCAN+rVV10": -5.8, "r²SCAN": -5.63, "PBEsol": -5.76, "LDA": -5.88}, {"member": "n = 2 (Hf14Zr14Y4O62)", "PBEsol": -4.72, "LDA": -4.01}]}, {"quantity": "the monoclinic phase's static permittivity normal to the film, with its long axis (when stress-free) in the film's plane and its twofold axis in the film's plane", "methods_and_checks": ["DFT, for one domain at 0 K, from structures that the learned potential PET-MAD proposed. Each functional has its own relaxations. Against measurements, the static permittivity of stress-free cells in r²SCAN+rVV10 had errors of −31 to +145% (8 values) in HfO2 and its alloys and −11 to +27% (6 values) in ZrO2 and its alloys."], "members": [{"member": "n = 0 (Hf16Zr16O64)", "r²SCAN+rVV10": 20.9, "r²SCAN": 21.4, "PBEsol": 22.1, "LDA": 21.0}, {"member": "n = 1 (Hf15Zr15Y2O63)", "r²SCAN+rVV10": 20.2, "r²SCAN": 20.6, "PBEsol": 21.3, "LDA": 20.2}, {"member": "n = 2 (Hf14Zr14Y4O62)", "r²SCAN+rVV10": 20.2, "r²SCAN": 20.6, "PBEsol": 21.2, "LDA": 20.1}], "agreement": {"margin": 0.2, "all methods": {"on_each_member's_sign": {"agree": 3, "disagree": 0}, "on_each_pair's_order": {"agree": 2, "disagree": 0, "too_close_to_tell": 1}}, "r²SCAN against r²SCAN+rVV10": {"on_each_member's_sign": {"agree": 3, "disagree": 0}, "on_each_pair's_order": {"agree": 2, "disagree": 0, "too_close_to_tell": 1}, "mean_difference": 0.433, "mean_absolute_difference_as_percent_of_the_mean_size": 2.1, "mean_absolute_difference_in_changes_between_members_as_percent_of_their_mean_size": 14.3}, "PBEsol against r²SCAN+rVV10": {"on_each_member's_sign": {"agree": 3, "disagree": 0}, "on_each_pair's_order": {"agree": 2, "disagree": 0, "too_close_to_tell": 1}, "mean_difference": 1.1, "mean_absolute_difference_as_percent_of_the_mean_size": 5.4, "mean_absolute_difference_in_changes_between_members_as_percent_of_their_mean_size": 28.6}, "LDA against r²SCAN+rVV10": {"on_each_member's_sign": {"agree": 3, "disagree": 0}, "on_each_pair's_order": {"agree": 2, "disagree": 0, "too_close_to_tell": 1}, "mean_difference": 0.0, "mean_absolute_difference_as_percent_of_the_mean_size": 0.3, "mean_absolute_difference_in_changes_between_members_as_percent_of_their_mean_size": 28.6}}}, {"quantity": "the tetragonal phase's static permittivity normal to the film, with its fourfold axis in the film's plane", "methods_and_checks": ["DFT, for one domain at 0 K, from structures that the learned potential PET-MAD proposed. Each functional has its own relaxations. Against measurements, the static permittivity of stress-free cells in r²SCAN+rVV10 had errors of −31 to +145% (8 values) in HfO2 and its alloys and −11 to +27% (6 values) in ZrO2 and its alloys."], "members": [{"member": "n = 1 (Hf15Zr15Y2O63)", "note": "In every method the tetragonal cell has distorted with the cell's own period, and only 0% of the Hf and Zr that could have eight bonds keep them. That can halve its permittivity.", "r²SCAN+rVV10": 19.5, "r²SCAN": 19.8}, {"member": "n = 2 (Hf14Zr14Y4O62)", "note": "In every method the tetragonal cell has distorted with the cell's own period, and only 24 to 33% of the Hf and Zr that could have eight bonds keep them. That can halve its permittivity.", "r²SCAN+rVV10": 32.4, "r²SCAN": 33.9, "PBEsol": 34.0, "LDA": 31.6}], "agreement": {"margin": 0.3, "all methods": {"on_each_member's_sign": {"agree": 2, "disagree": 0}, "on_each_pair's_order": {"agree": 1, "disagree": 0}}, "r²SCAN against r²SCAN+rVV10": {"on_each_member's_sign": {"agree": 2, "disagree": 0}, "on_each_pair's_order": {"agree": 1, "disagree": 0}, "mean_difference": 0.9, "mean_absolute_difference_as_percent_of_the_mean_size": 3.5, "mean_absolute_difference_in_changes_between_members_as_percent_of_their_mean_size": 9.3}}}]}